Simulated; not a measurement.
{"formula": "SrCa2PdPt8", "space_group": "R-3m", "property": "optical response and colour of a metal", "method": {"name": "r²SCAN", "program": "dft", "known_error": "In our tests on 21 metals, its reflectance near 633 nm missed the measured one by 4 percentage points in the median, but by 19 to 28 in copper, TiN and AuAl₂, and in an earlier test by 38 in VN."}, "notes": ["The spectrum is that of independent particles, without local fields or spin–orbit coupling. The free electrons' damping isn't calculated, but taken as 0.1 eV. The transitions between bands are smeared by 0.1 eV, and their lifetimes, which would smooth peaks and dips, are left out.", "A reflectance is a flat surface's at normal incidence, and the colour is that of its mirror reflection in daylight. They and ε are means over polarisations. The film is free-standing and has that mean ε, and the sunlight is AM1.5G. The sphere is far smaller than the wavelength, and a value for a range is a mean over photon energy.", "The lowest plasmon is taken as the first energy at which ε₁ rises through zero with an ε₂ under 2, or under 5 if that zero is sharp."], "values": {"unscreened_plasma_energy_of_free_electrons_eV": 3.49, "least_unscreened_plasma_energy_over_polarisations_eV": 2.35, "polarisation_of_plasmon_and_onset": "across c", "lowest_plasmon_eV": null, "interband_onset_eV": null, "reflectance_percent": {"450 nm": 54, "550 nm": 63, "633 nm": 64, "650 nm": 64}, "permittivity_at_633_nm": {"ε1": -9.9, "ε2": 23}, "interband_ε2": {"0.5 eV": 76, "0.75 eV": 47, "1 eV": 44, "1.25 eV": 36, "1.5 eV": 36, "2 eV": 22, "3 eV": 10, "5 eV": 5.4}, "plasmonic_quality_−ε1/ε2_at_633_nm": 0.42, "colour_CIELAB": {"L*": 83, "a*": -2, "b*": 7, "C*": 7}, "sunlight_absorbed_by_an_opaque_piece_percent": 36, "daylight_through_a_10_nm_film_percent": 22, "width_of_hyperbolic_range_eV": 0.0, "absorption_of_a_small_sphere_in_water_um2_per_um3": {"400 to 700 nm": 18, "700 to 1350 nm": 4.0}, "mean_interband_ε2_from_800_to_2500_nm": 45}, "structure": {"cell": {"a": 5.422, "c": 26.34}, "sites": [["Sr", "3a", 0, 0, 0], ["Ca", "6c", 0, 0, 0.141], ["Pd", "3b", 0, 0, 0.5], ["Pt", "6c", 0, 0, 0.3324], ["Pt", "18h", 0.1653, 0.8347, 0.249]], "relaxed_in": "r²SCAN", "starting_structure": "a calculated one from the Open Quantum Materials Database"}, "ground_state": {"method": "r²SCAN", "program": "dft", "energy_above_hull_meV_per_atom": 42, "magnetic_order": "none"}, "notes_on_the_results": {"notes": ["The free electrons' plasma energy is 3.49 eV (3.9 across c and 2.4 along c). The plasmon is given for light polarised across c, where the crystal conducts best. That polarisation's ε₁ first rises through zero at 6.36 eV, but with an ε₂ of 3.5 that is too damped to count as a plasmon. With such a loss a zero counts only if its width is under a fifth of its energy, and this one's width is 2.19 eV. That polarisation has no plasmon up to 24 eV.", "Up to 8 eV, the mean ε₂ of the transitions between bands has a local peak of 4.3 at 7.0 eV. For light polarised across c, the ε₂ of the transitions between bands is already over 1 at 0.3 eV, the lowest energy that is looked at, so no onset is given.", "At 633 nm, by axis, ε is −6.6 + 20i across c and −17 + 31i along c. Depending on the polarisation, it reflects 61% across c and 71% along c, a contrast of 11 points by the unrounded values.", "The absorption of a small sphere of it in water has no strong, clear peak between 0.5 and 5 eV, but rises to 88 μm² per μm³ by 5 eV. The sphere's plasmon needs ε₁ near −3.5 and a small ε₂.", "From 0.84 eV to 1.49 eV, ε₁ is negative for one polarisation and positive for another, and that is the widest of several such stretches. But to count as hyperbolic it has to be larger in size than ε₂ in both, and no such range is 0.05 eV wide. Within that stretch it comes nearest at 1.11 eV, where ε is −17 + 40i across c and 19 + 43i along c."]}, "run_times": {"this_property": ["r²SCAN single point with independent-particle optics (12 atoms, 256 k-points, 224 bands, k·p interpolation between the k-points): 1.9 min on 4 vCPUs (AMD EPYC)."]}}